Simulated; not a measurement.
{"formula": "Mn2P3O10", "space_group": "P-1", "property": "relaxed structure and formation energy", "method": {"name": "r²SCAN+U (U = 1.7 eV on Mn)", "program": "dft", "known_error": "On oxides and halides with a U in our tests, it missed measured formation enthalpies by 0.03 eV per atom and volumes by 1% on average. Its competing phases and elements may have used any of our builds. Put on one zero, their energies agreed within 0.13 meV per atom in nine of ten, but about one magnetic run in fifty ended in another state."}, "notes": ["DFT took every step of the relaxation. No distortion of lower symmetry was looked for, except any that an order of spins or orbitals brings, so the crystal may be unstable against one.", "The hull is built from a list of measured and predicted phases of these elements, in the same method. Most of those were relaxed by a learned potential and then loosely by DFT, which in a few left the potential's cell as it was.", "The energies of the metals with a U, and of O₂, F₂ and Cl₂, each have a shift that is fitted to measured formation enthalpies.", "A label such as Mn1 counts that element's sites, in the structure's order.", "The formation energy is relative to Mn's fitted energy, black P (measured enthalpies usually start from red P or else from white P, which lies higher) and O₂'s fitted energy.", "In our tests on oxides, the gap in r²SCAN with a U missed measured ones by 0.5 eV on average, and was about as often too wide as too narrow.", "r²SCAN+U can choose the wrong magnetic order, or give one to a crystal that really has none."], "caution": "Some of these results are doubtful; see the notes after them.", "structure": {"cell": {"a": 7.788, "b": 8.437, "c": 8.474, "alpha": 62.84, "beta": 70.95, "gamma": 72.27}, "sites": [["Mn", "2i", 0.0164, 0.2117, 0.2359], ["Mn", "2i", 0.48, 0.7411, 0.7995], ["P", "2i", 0.1887, 0.1017, 0.5668], ["P", "2i", 0.2262, 0.1051, 0.8894], ["P", "2i", 0.2949, 0.4064, 0.9059], ["O", "2i", 0.0273, 0.1809, 0.4743], ["O", "2i", 0.0732, 0.1196, 0.0495], ["O", "2i", 0.1269, 0.1743, 0.7271], ["O", "2i", 0.1332, 0.5369, 0.8329], ["O", "2i", 0.207, 0.8917, 0.6629], ["O", "2i", 0.2466, 0.3024, 0.1183], ["O", "2i", 0.3501, 0.2515, 0.8278], ["O", "2i", 0.3505, 0.9268, 0.9138], ["O", "2i", 0.3687, 0.1576, 0.455], ["O", "2i", 0.4666, 0.4795, 0.8585]], "relaxed_in": "r²SCAN+U (U = 1.7 eV on Mn)", "before_relaxation": {"source": "a calculated one from the Materials Project", "space_group": "C2/c", "cell": {"a": 13.781, "b": 8.983, "c": 9.498, "beta": 123.74}, "sites": [["Mn", "8f", 0.219, 0.0191, 0.034], ["P", "4e", 0, 0.5839, 0.25], ["P", "8f", 0.1397, 0.2058, 0.7005], ["O", "8f", 0.0234, 0.306, 0.6372], ["O", "8f", 0.1081, 0.4968, 0.3718], ["O", "8f", 0.1317, 0.0692, 0.79], ["O", "8f", 0.1321, 0.1585, 0.5404], ["O", "8f", 0.2464, 0.3027, 0.8162]]}}, "values": {"formation_energy_eV_per_atom": -2.35, "energy_above_hull_meV_per_atom": 43, "band_gap_eV": 1.3, "gap_is_direct": false, "least_direct_gap_eV": 1.32, "density_g_per_cm3": 2.62, "volume_Å3_per_atom": 15.34, "magnetic_order": "ferromagnetic", "kind_of_order_is_decided_in_this_method": true, "net_moment_μB_per_formula_unit": 9.0, "dimensions_of_bonding": 3, "is_polar": false, "nearest_neighbours_Å": {"P–O": 1.48, "Mn–O": 1.94}, "neighbours": {"Mn1": "5 O (3 at 1.94, 1 at 1.95 and 1 at 2.00 Å)", "Mn2": "6 O (3 at 2.01 to 2.06 and 3 at 2.33 to 2.72 Å)", "P1, P2 and P3": "4 O at 1.48 to 1.61 Å", "O1, O2, O4, O8 and O9": "1 P at 1.48 to 1.52 Å and 1 Mn at 1.94 to 2.05 Å (P–O–Mn 130 to 148°)", "O3 and O7": "2 P at 1.59 to 1.61 Å (124 to 126° apart)", "O5 and O6": "1 P at 1.56 to 1.57 Å and 2 Mn (1 at 1.94 to 1.95 and 1 at 2.33 to 2.47 Å)", "O10": "1 P at 1.50 Å and 2 Mn at 2.06 and 2.72 Å"}, "shortest_distances_of_other_pairs_Å": {"Mn–Mn": 3.86}, "lowest_mixture_of_other_formulas": [{"formula": "MnP2O6", "space_group": "C2/c", "share_of_atoms": 0.6, "formation_energy_eV_per_atom": -2.427}, {"formula": "MnPO4", "space_group": "P2_1/c", "share_of_atoms": 0.4, "formation_energy_eV_per_atom": -2.34, "structure_is_by_analogy": true}], "energy_above_that_mixture_meV_per_atom": 43}, "notes_on_the_results": {"notes": ["The crystal's relaxation began in space group C2/c with 30 atoms in the primitive cell, and didn't keep that symmetry.", "Through its 5 O, Mn1 shares corners with 2 Mn (Mn–O–Mn 121 to 136°) and 5 P. Through its 6 O, Mn2 shares edges with 1 Mn and 1 P, and corners with 2 Mn (Mn–O–Mn 121 to 136°) and 4 P. Through its 4 O, P1 shares corners with 4 Mn and 1 P (P–O–P 126°). Through its 4 O, P2 shares corners with 2 Mn and 2 P (P–O–P 124 to 126°). Through its 4 O, P3 shares an edge with 1 Mn, and corners with 3 Mn and 1 P (P–O–P 124°).", "Started from a learned potential's guess instead, DFT relaxes the crystal into another form, which isn't clearly lower.", "No other structure of this formula was found to lie lower.", "Occupations of the d shells' natural orbitals, out of 1 for each spin, with U = 1.7 eV on Mn: Mn2, majority 1.00 × 2, 0.99 × 2, 0.98 and minority 0.07, 0.06, 0.05, 0.02 × 2; Mn1, majority 1.00, 0.99 × 2, 0.98, 0.45 and minority 0.22, 0.11, 0.08 × 2, 0.05.", "The electrons with a U may settle in several states, and this is the lowest that a search found in this cell.", "The band gap is indirect, from the zone-boundary point k = (0, 0.5, 0.5) to a point near k = (−0.37, 0.22, 0.06). Both edges of the gap belong to the majority spin. The least direct gap within one spin lies at the zone-boundary point k = (0, 0.5, 0.5). Here k is in the reciprocal axes of the conventional cell."]}, "run_times": {"relaxation_and_ground_state": ["The learned potential PET-OMat, first guess at the structure, which DFT may not use (30 atoms): 12 s on 4 vCPUs (AMD EPYC).", "r²SCAN+U single point, 100 runs (spin-polarised): from 6 s (30 atoms, 18 k-points, light settings) to 3.6 min (60 atoms, 120 k-points) on 16 vCPUs, summing to 49 min.", "r²SCAN+U single point, 2 runs (30 atoms, 12 k-points, spin-polarised, light settings): 25 to 27 s each on 4 vCPUs (Intel Xeon).", "r²SCAN+U search for the lowest filling of the orbitals, 4 runs (30 atoms, spin-polarised, light settings): from 41 s (9 k-points) to 60 s (8 k-points) on 4 vCPUs (Intel Xeon), summing to 3.3 min.", "r²SCAN+U search for the lowest filling of the orbitals (60 atoms, 4 k-points, spin-polarised, light settings): 22 s on 16 vCPUs (AMD EPYC).", "r²SCAN+U relaxation, 14 runs (spin-polarised): from 9 s (30 atoms, 24 k-points, 2 steps) to 4.3 min (60 atoms, 24 k-points, 16 steps) on 16 vCPUs, summing to 17 min.", "r²SCAN+U single point (30 atoms, 45 k-points, spin-polarised, light settings): 84 s on 16 vCPUs (Intel Xeon).", "r²SCAN+U single point with band energies, 2 runs (30 atoms, 100 k-points, spin-polarised): 33 s (bands at 23 k-points) and 47 s (bands at 106 k-points) on 16 vCPUs (AMD EPYC).", "Together these used 19 vCPU-hours."]}}